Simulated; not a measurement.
{"formula": "YScMg2Ag4", "space_group": "R-3m", "property": "surface energy and work function", "of": {"face": "(1 0 -1 1)", "terminations": ["Y, with Ag at 0.53 Å beneath it as cut", "Ag, with Mg at 0.49 Å beneath it as cut"]}, "method": {"name": "r²SCAN on a slab", "program": "dft", "known_error": "In our r²SCAN tests, work functions were 0.2 eV too low on average and up to 0.7 (37 faces of 16 crystals), and five elements' mean surface energies within 21% of measurement; compounds' are untested."}, "notes": ["The surface stress is rough: in our test on one face of a metal, it went from 0.8 to 1.9 N/m with the mesh and the thickness.", "The cut breaks 15.4 Mg–Ag (2.93 to 2.96 Å), 10.3 Ag–Ag (3.34 to 3.38 Å), 10.3 Y–Ag (3.00 to 3.05 Å), 7.7 Y–Mg (3.45 Å), 5.1 Sc–Ag (2.93 Å) and 5.1 Sc–Mg (3.39 Å) bonds per nm², for the two new faces together.", "The slab's two sides differ, so its energy and stress are their means, and any pair of numbers is in the order of the terminations.", "The slab is bare and stoichiometric. A learned potential (PET-OMat) chose its cut and starting positions, from which r²SCAN relaxed it, with its middle held. A reconstruction may have been missed, and no other thickness was tried."], "caution": "Some of these results are doubtful; see the notes after them.", "values": {"mean_surface_energy_J_per_m2": 1.25, "work_function_eV": [3.02, 3.86], "mean_tensile_surface_stress_averaged_over_directions_N_per_m": 1.0, "outer_atoms_move_out_from_slab_middle_A": [{"Y": -0.08}, {"Ag": -0.29}]}, "structure": {"cell": {"a": 4.816, "c": 23.899}, "sites": [["Y", "3a", 0, 0, 0], ["Sc", "3b", 0, 0, 0.5], ["Mg", "6c", 0, 0, 0.2478], ["Ag", "6c", 0, 0, 0.1278], ["Ag", "6c", 0, 0, 0.3806]], "relaxed_in": "r²SCAN", "starting_structure": "a calculated one from the Alexandria database", "slab": {"atoms": 24, "thickness_A": 12.3, "surface_cell": {"a": 4.82, "b": 8.44, "gamma": 106.6}}}, "ground_state": {"method": "r²SCAN", "program": "dft", "energy_above_hull_meV_per_atom": 4, "magnetic_order": "none"}, "notes_on_the_results": {"notes": ["Another cut of this face, which the learned potential puts about as low or lower, wasn't calculated to the end or failed a check."]}, "run_times": {"this_property": ["The learned potential PET-OMat, first guess at the structure, which DFT may not use (8 atoms): 8 s on 4 vCPUs (AMD EPYC).", "The learned potential PET-OMat, screening and relaxations of candidate slabs, 3 runs (at most 112 atoms): from 22 s (1 face) to 2.2 min (15 faces) on 16 vCPUs, summing to 3.5 min.", "r²SCAN relaxation in a fixed cell, 5 runs (cell with vacuum): from 29 s (16 atoms, 64 k-points, 4 steps) to 3.4 min (48 atoms, 24 k-points, 6 steps) on 16 vCPUs, summing to 7.2 min.", "r²SCAN single point, 10 runs: from 11 s (16 atoms, 144 k-points, cell with vacuum) to 1.8 min (40 atoms, 48 k-points, cell with vacuum) on 16 vCPUs, summing to 9.5 min.", "Together these used 5.4 vCPU-hours.", "These runs were for 5 cuts of its faces together."]}}